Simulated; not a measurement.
{"series": "The ions of MoCp₂₋ₙHₙ, in the gas", "what_changes": "the number of Cp ligands that H replaces, n", "about": "These values are gathered from the members' own records, and the series may have further members that aren't given here. A pair of members is compared in the methods that have both. The methods disagree on it if two put it in opposite orders, each by more than any stated margin, and it's otherwise too close to tell if one is within that margin. Signs are counted likewise. A percentage is null where the mean size is within the margin. Agreement between methods doesn't show that they're right.", "quantities": [{"quantity": "the vertical ionisation energy, in eV", "methods_and_checks": ["Single points in PySCF, in a triple-zeta basis with diffuse functions (quadruple zeta for CCSD(T)), on ωB97X-D3(BJ) structures, with a shared spin–orbit shift and, unless the value is vertical, zero-point energy. A member may never have been made. The check that follows covers only the members that are marked as within it. On 24 measured vertical ionisation energies of transition metals' compounds (d⁰ and d¹⁰ halides and oxides, metallocenes and two carbonyls), ωB97M-V is off by a mean of 0.22 eV (2.3%), which passes the limit of 5% that was set beforehand, as do its trends."], "members": [{"member": "MoCp2", "note": "It's within the check.", "ωB97M-V": 5.93, "PBE0-D3(BJ)": 5.87, "r²SCAN-D4": 5.92, "B2GP-PLYP-D3(BJ)": 5.98}, {"member": "MoCpH", "note": "The quintet of MoCpH lies too close to its triplet to be sure of its spin.", "ωB97M-V": 6.61, "PBE0-D3(BJ)": 6.5, "r²SCAN-D4": 6.51, "B2GP-PLYP-D3(BJ)": 6.61, "CCSD(T)": 6.64}, {"member": "MoH2", "ωB97M-V": 8.18, "PBE0-D3(BJ)": 8.33, "r²SCAN-D4": 8.42, "B2GP-PLYP-D3(BJ)": 8.24, "CCSD(T)": 8.27}], "agreement": {"margin": 0.05, "all methods": {"on_each_member's_sign": {"agree": 3, "disagree": 0}, "on_each_pair's_order": {"agree": 3, "disagree": 0}}, "PBE0-D3(BJ) against ωB97M-V": {"on_each_member's_sign": {"agree": 3, "disagree": 0}, "on_each_pair's_order": {"agree": 3, "disagree": 0}, "mean_difference": -0.00667, "mean_absolute_difference_as_percent_of_the_mean_size": 1.5, "mean_absolute_difference_in_changes_between_members_as_percent_of_their_mean_size": 11.6}, "r²SCAN-D4 against ωB97M-V": {"on_each_member's_sign": {"agree": 3, "disagree": 0}, "on_each_pair's_order": {"agree": 3, "disagree": 0}, "mean_difference": 0.0433, "mean_absolute_difference_as_percent_of_the_mean_size": 1.7, "mean_absolute_difference_in_changes_between_members_as_percent_of_their_mean_size": 15.1}, "B2GP-PLYP-D3(BJ) against ωB97M-V": {"on_each_member's_sign": {"agree": 3, "disagree": 0}, "on_each_pair's_order": {"agree": 3, "disagree": 0}, "mean_difference": 0.0367, "mean_absolute_difference_as_percent_of_the_mean_size": 0.5, "mean_absolute_difference_in_changes_between_members_as_percent_of_their_mean_size": 2.7}, "CCSD(T) against ωB97M-V": {"on_each_member's_sign": {"agree": 2, "disagree": 0}, "on_each_pair's_order": {"agree": 1, "disagree": 0}, "mean_difference": 0.06, "mean_absolute_difference_as_percent_of_the_mean_size": 0.8, "mean_absolute_difference_in_changes_between_members_as_percent_of_their_mean_size": 3.8}}}, {"quantity": "the adiabatic ionisation energy, in eV", "methods_and_checks": ["Single points in PySCF, in a triple-zeta basis with diffuse functions (quadruple zeta for CCSD(T)), on ωB97X-D3(BJ) structures, with a shared spin–orbit shift and, unless the value is vertical, zero-point energy. A member may never have been made. Each ion has the lowest form that any start reached. Other isomers weren't searched for, and may lie lower. The check that follows covers only the members that are marked as within it. On 23 measured adiabatic ionisation energies of transition metals' compounds (small oxides, carbonyls, Cp compounds and three monofluorides), ωB97M-V is off by a mean of 0.22 eV (2.9%), which passes the limit of 5% that was set beforehand, as do its trends."], "members": [{"member": "MoCp2", "note": "It's within the check.", "ωB97M-V": 5.86, "PBE0-D3(BJ)": 5.81, "r²SCAN-D4": 5.84, "B2GP-PLYP-D3(BJ)": 5.9}, {"member": "MoCpH", "note": "The quintet of MoCpH lies too close to its triplet to be sure of its spin.", "ωB97M-V": 6.33, "PBE0-D3(BJ)": 6.26, "r²SCAN-D4": 6.26, "B2GP-PLYP-D3(BJ)": 6.35, "CCSD(T)": 6.41}, {"member": "MoH2", "note": "MoH2⁺ has 1 new H–H contact at a bonding distance (0.77 Å). So this value isn't comparable with an intact ion's.", "ωB97M-V": 7.0, "PBE0-D3(BJ)": 7.12, "r²SCAN-D4": 7.32, "B2GP-PLYP-D3(BJ)": 6.96, "CCSD(T)": 7.01}], "agreement": {"margin": 0.05, "all methods": {"on_each_member's_sign": {"agree": 3, "disagree": 0}, "on_each_pair's_order": {"agree": 3, "disagree": 0}}, "PBE0-D3(BJ) against ωB97M-V": {"on_each_member's_sign": {"agree": 3, "disagree": 0}, "on_each_pair's_order": {"agree": 3, "disagree": 0}, "mean_difference": 0.0, "mean_absolute_difference_as_percent_of_the_mean_size": 1.3, "mean_absolute_difference_in_changes_between_members_as_percent_of_their_mean_size": 16.7}, "r²SCAN-D4 against ωB97M-V": {"on_each_member's_sign": {"agree": 3, "disagree": 0}, "on_each_pair's_order": {"agree": 3, "disagree": 0}, "mean_difference": 0.0767, "mean_absolute_difference_as_percent_of_the_mean_size": 2.1, "mean_absolute_difference_in_changes_between_members_as_percent_of_their_mean_size": 34.2}, "B2GP-PLYP-D3(BJ) against ωB97M-V": {"on_each_member's_sign": {"agree": 3, "disagree": 0}, "on_each_pair's_order": {"agree": 3, "disagree": 0}, "mean_difference": 0.00667, "mean_absolute_difference_as_percent_of_the_mean_size": 0.5, "mean_absolute_difference_in_changes_between_members_as_percent_of_their_mean_size": 7.0}, "CCSD(T) against ωB97M-V": {"on_each_member's_sign": {"agree": 2, "disagree": 0}, "on_each_pair's_order": {"agree": 1, "disagree": 0}, "mean_difference": 0.045, "mean_absolute_difference_as_percent_of_the_mean_size": 0.7, "mean_absolute_difference_in_changes_between_members_as_percent_of_their_mean_size": 10.4}}}, {"quantity": "the adiabatic electron affinity, in eV", "methods_and_checks": ["Single points in PySCF, in a triple-zeta basis with diffuse functions (quadruple zeta for CCSD(T)), on ωB97X-D3(BJ) structures, with a shared spin–orbit shift and, unless the value is vertical, zero-point energy. A member may never have been made. Each ion has the lowest form that any start reached. Other isomers weren't searched for, and may lie lower. The check that follows covers only the members that are marked as within it. On 36 measured adiabatic electron affinities of transition metals' compounds (mostly oxides and carbonyls, with only two halides), ωB97M-V is off by a mean of 0.20 eV (9.8%), which passes the limit of 12% that was set beforehand, as do its trends."], "members": [{"member": "MoCp2", "note": "It's within the check.", "ωB97M-V": 0.45, "PBE0-D3(BJ)": 0.49, "r²SCAN-D4": 0.5, "B2GP-PLYP-D3(BJ)": 0.76}, {"member": "MoCpH", "note": "The quintet of MoCpH lies too close to its triplet to be sure of its spin.", "ωB97M-V": 0.84, "PBE0-D3(BJ)": 0.87, "r²SCAN-D4": 1.01, "B2GP-PLYP-D3(BJ)": 0.73, "CCSD(T)": 0.89}, {"member": "MoH2", "ωB97M-V": 1.02, "PBE0-D3(BJ)": 0.99, "r²SCAN-D4": 0.97, "B2GP-PLYP-D3(BJ)": 0.93, "CCSD(T)": 1.07}], "agreement": {"margin": 0.05, "all methods": {"on_each_member's_sign": {"agree": 3, "disagree": 0}, "on_each_pair's_order": {"agree": 1, "disagree": 0, "too_close_to_tell": 2}}, "PBE0-D3(BJ) against ωB97M-V": {"on_each_member's_sign": {"agree": 3, "disagree": 0}, "on_each_pair's_order": {"agree": 3, "disagree": 0}, "mean_difference": 0.0133, "mean_absolute_difference_as_percent_of_the_mean_size": 4.3, "mean_absolute_difference_in_changes_between_members_as_percent_of_their_mean_size": 12.3}, "r²SCAN-D4 against ωB97M-V": {"on_each_member's_sign": {"agree": 3, "disagree": 0}, "on_each_pair's_order": {"agree": 2, "disagree": 0, "too_close_to_tell": 1}, "mean_difference": 0.0567, "mean_absolute_difference_as_percent_of_the_mean_size": 11.7, "mean_absolute_difference_in_changes_between_members_as_percent_of_their_mean_size": 38.6}, "B2GP-PLYP-D3(BJ) against ωB97M-V": {"on_each_member's_sign": {"agree": 3, "disagree": 0}, "on_each_pair's_order": {"agree": 2, "disagree": 0, "too_close_to_tell": 1}, "mean_difference": 0.0367, "mean_absolute_difference_as_percent_of_the_mean_size": 22.1, "mean_absolute_difference_in_changes_between_members_as_percent_of_their_mean_size": 73.7}, "CCSD(T) against ωB97M-V": {"on_each_member's_sign": {"agree": 2, "disagree": 0}, "on_each_pair's_order": {"agree": 1, "disagree": 0}, "mean_difference": 0.05, "mean_absolute_difference_as_percent_of_the_mean_size": 5.4, "mean_absolute_difference_in_changes_between_members_as_percent_of_their_mean_size": 0.0}}}, {"quantity": "the peak of the total cross section for ionisation by electrons, in Å²", "methods_and_checks": ["The binary-encounter-Bethe (BEB) model, on PySCF's Hartree–Fock orbitals with its threshold moved to DFT's ionisation energy, or on G₀W₀'s levels from ωB97X-D3(BJ). Both have core potentials beyond Ne. On 1 measured peak cross section of a transition metal's compound, BEB on Hartree–Fock's levels is off by 0.30 Å² (2.0%), but that is too few to judge."], "members": [{"member": "MoCp2", "BEB on Hartree–Fock's levels": 27.6, "BEB on G₀W₀'s levels": 32.4}, {"member": "MoCpH", "note": "The quintet of MoCpH lies too close to its triplet to be sure of its spin.", "BEB on Hartree–Fock's levels": 16.8, "BEB on G₀W₀'s levels": 19.6}, {"member": "MoH2", "BEB on Hartree–Fock's levels": 6.77, "BEB on G₀W₀'s levels": 7.75}], "agreement": {"BEB on G₀W₀'s levels against BEB on Hartree–Fock's levels": {"on_each_member's_sign": {"agree": 3, "disagree": 0}, "on_each_pair's_order": {"agree": 3, "disagree": 0}, "mean_difference": 2.86, "mean_absolute_difference_as_percent_of_the_mean_size": 16.8, "mean_absolute_difference_in_changes_between_members_as_percent_of_their_mean_size": 18.3}}}, {"quantity": "the mean static electronic polarisability, in Å³", "methods_and_checks": ["ωB97M-V without its VV10 term, in PySCF, with all electrons in x2c-TZVPPall and diffuse functions. The polarisability is the electronic part alone, from the dipole in small static fields. The check that follows covers only the members that are marked as within it. On 16 measured polarisabilities (of hydrides, halides, three metallocenes and OsO4), ωB97M-V is off by a mean of 0.31 Å³ (3.6%), which passes the limit of 6% that was set beforehand, as do its trends."], "members": [{"member": "MoCp2", "ωB97M-V": 20.5}, {"member": "MoCpH", "note": "The quintet of MoCpH lies too close to its triplet to be sure of its spin.", "ωB97M-V": 14.2}, {"member": "MoH2", "ωB97M-V": 8.4}]}]}